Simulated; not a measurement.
{"formula": "CaPtAgGa2", "space_group": "P4/nmm", "property": "Bader charges", "method": {"name": "r²SCAN, with Bader's analysis of the density", "program": "our DFT code", "known_error": "In our tests on over 100 crystals, our DFT code's and VASP's mean charges of an element differed by 0.01 e in the median, and by about 0.3 e at most, in perchlorates, where our DFT code's match a calculation with all the electrons."}, "notes": ["Sites are numbered by element in the order of the structure's list, and are given only where an element's atoms differ by 0.05 e or more.", "A Bader charge is not an oxidation state: in a salt it's usually smaller, and in an alloy it also counts how the atoms share the space.", "Our own script averages the atoms' charges, and gives any maximum of the density on a bond between two like atoms of a non-metal or metalloid to those atoms.", "Electrons between the atoms, as in an electride, count as an atom's unless the density has a maximum there.", "The values leave out spin–orbit coupling."], "structure": {"origin_choice": 2, "cell": {"a": 4.26, "c": 10.816}, "sites": [["Ca", "2c", 0.25, 0.25, 0.262], ["Pt", "2c", 0.25, 0.25, 0.6274], ["Ag", "2a", 0.75, 0.25, 0], ["Ga", "2b", 0.75, 0.25, 0.5], ["Ga", "2c", 0.25, 0.25, 0.8543]], "relaxed_in": "r²SCAN", "starting_structure": "a calculated one from the Open Quantum Materials Database"}, "values": {"mean_charges_e": {"Ca": 1.45, "Pt": -1.55, "Ag": -0.46, "Ga": 0.28}, "charges_of_unlike_sites_e": {"Ga1": 0.51, "Ga2": 0.05}, "mean_basin_volumes_Å3": {"Ca": 14.2, "Pt": 27.7, "Ag": 22.6, "Ga": 16.8}}, "ground_state": {"method": "r²SCAN", "program": "our DFT code", "energy_above_hull_meV_per_atom": 24, "magnetic_order": "none"}, "run_times": {"this_property": ["Our DFT code, r²SCAN single point with Bader charges (10 atoms, 432 k-points): 25 s on 4 vCPUs (AMD EPYC)."]}}